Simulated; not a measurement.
{"formula": "BaNiRuO6", "space_group": "C2", "property": "magnetocrystalline anisotropy and orbital moments", "method": {"name": "r²SCAN with spin–orbit coupling, by second variation with a local stand-in for r²SCAN's exchange–correlation kernel in the spins' response", "program": "dft", "known_error": "Our tests hardly cover such a crystal, and so don't give its error."}, "notes": ["Orbital moments are means over a site's atoms, within atomic spheres, in second variation, and positive where parallel to the atom's spin.", "With 4d and 5d ions we have set three insulators against measurements, whose sizes are uncertain by a factor of two or three. For SrRu₂O₆ and NaOsO₃ r²SCAN gave the measured easy axis, but a smaller size, by up to about five times, or fifteen with canting left out. For (NH₄)₂ReF₆, with rubidium standing in for its ammonium, it gave about twice the size that a powder's susceptibility suggests, and the other sign.", "The finest k-mesh has 600 points, with 143 empty bands and a smearing of 0.05 eV.", "The anisotropy is for 0 K, and includes the dipolar energy. We haven't tested the orbital moments against measurements.", "An element's sites are numbered as they come in the structure.", "The remaining notes are on the crystal's structure and ground state.", "r²SCAN+U can choose the wrong magnetic order, or give one to a crystal that really has none."], "caution": "Some of these results are doubtful; see the notes after them.", "structure": {"cell": {"a": 5.057, "b": 9.005, "c": 5.593, "beta": 91.35}, "sites": [["Ba", "2a", 0, 0, 0], ["Ni", "2b", 0, 0.3343, 0.5], ["Ru", "2b", 0, 0.6676, 0.5], ["O", "4c", 0.099, 0.5127, 0.3059], ["O", "4c", 0.201, 0.8077, 0.3139], ["O", "4c", 0.2096, 0.207, 0.3013]], "relaxed_in": "r²SCAN+U (U = 2.4 eV on Ni)", "starting_structure": "a calculated one from the Alexandria database"}, "values": {"anisotropy_constant_MJ_per_m3": 0.23, "anisotropy_energy_meV_per_magnetic_atom": 0.18, "easy_axis": "[−0.21 0 1]", "hard_axis": "[1 0 0.19]", "direction_is_clear_of_the_known_error": null, "orbital_moments_μB": {"spins along [−0.21 0 1]": {"Ni": 0.024, "Ru": -0.008, "O1": 0.0}, "spins along b": {"Ni": 0.019, "Ru": -0.034, "O1": -0.003}}}, "ground_state": {"method": "r²SCAN+U", "program": "dft", "energy_above_hull_meV_per_atom": 85, "magnetic_order": "antiferromagnetic"}, "notes_on_the_results": {"notes": ["In the calculated order, spins are parallel out to 5.06 Å, and opposed in all of the Ni–Ni pairs at 5.16 Å and in all at 5.59 Å. The real crystal's pattern can be another.", "These values may be far off, even in sign, since it is an insulator whose Ni has 4 of one spin's d orbitals, and 3 of the other's, over 80% full.", "Spin–orbit coupling is added to the collinear state by second variation. In r²SCAN the spin moments within atomic spheres are Ni ±0.78, Ru ±0.44, O1 ±0.10, O2 ±0.05 μB. This calculation leaves out the U, so its moments and gap differ from the ground state's. The magnetic atoms are taken to be those of Ni. Without spin–orbit coupling, and on a rough k-mesh, the gap is about 0.2 eV.", "The easiest direction comes out as [−0.21 0 1]. Spins along b cost 0.180 meV per magnetic atom more, and along [1 0 0.19], the hardest, 0.384. The barrier between the first two is K = 0.227 MJ/m³, to within about 0.002 from the k-points and their smearing. In our tests on insulators semilocal functionals have missed by as much as this K, so which direction is easiest is in some doubt.", "In meV per magnetic atom, the energy along b less that along [−0.21 0 1] is made of +0.182 from spin–orbit coupling in second variation and −0.002 from the dipolar fields of every atom's moment, an anion's too (without a sample's shape). Half the change in each element's spin–orbit energy is Ba −0.015, Ni +0.078, Ru +0.125, O +0.012. That splits what two elements cause together equally between them, and would add up to the first part if second order were exact.", "The DFT code's own check of how the spins respond is poor here, so second variation may be far off a self-consistent result.", "The remaining notes are on the crystal's structure and ground state.", "The crystal has moments on Ru, which has no U, and in our tests on such compounds the gap in r²SCAN+U was typically a third of HSE06's.", "The ground state leaves out spin–orbit coupling, which is strong on Ru, and can change or remove the moments, and with them the order and any gap."]}, "run_times": {"this_property": ["r²SCAN single point with force-theorem magnetic anisotropy, 2 runs (18 atoms, 75 k-points, spin-polarised): 65 s and 4.6 min (600-point k-mesh for the non-self-consistent bands) on 16 vCPUs (AMD EPYC).", "pymatgen, Ewald sums of magnetic dipoles: 1 s on 4 vCPUs (Intel Xeon).", "Together these used 91 vCPU-minutes."]}}